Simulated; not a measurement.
{"formula": "Ca2Al(OH)6Br·2H2O", "space_group": "P-1", "property": "electric field gradients and quadrupole couplings", "method": {"name": "r²SCAN+rVV10", "program": "dft", "known_error": "In our tests on 74 crystals, 83 quadrupole couplings of various elements lay typically 10% from the measured ones, and within 25% four times in five, though small ones can be far off."}, "notes": ["The gradients are for atoms at rest. Vzz is the tensor's principal value of largest size. A coupling is the size of eQVzz/h, for the isotope's tabulated quadrupole moment Q (Stone, IAEA, INDC(NDS)-0833, 2021). A site's number counts its element's sites in the structure's order.", "Our tests had no ²H. Where water or a CH₃, NH₃ or NH₄ group turns, a measured coupling is an average, and can be far smaller.", "The remaining notes are on the crystal's structure and ground state.", "The gap in r²SCAN+rVV10 is typically 20 to 30% too narrow, by our tests."], "values": {"sites": {"Ca": {"Vzz_1e21_V_per_m2": 0.58, "asymmetry": 0.48, "isotope": "43Ca", "quadrupole_coupling_size_MHz": 0.577, "highest_NQR_line_MHz": 0.121}, "Al": {"Vzz_1e21_V_per_m2": 0.14, "asymmetry": 0.75, "isotope": "27Al", "quadrupole_coupling_size_MHz": 0.498, "highest_NQR_line_MHz": 0.137}, "O1": {"Vzz_1e21_V_per_m2": 12.7, "asymmetry": 0.27, "isotope": "17O", "quadrupole_coupling_size_MHz": 7.86, "highest_NQR_line_MHz": 2.32}, "O2": {"Vzz_1e21_V_per_m2": -15.2, "asymmetry": 0.78, "isotope": "17O", "quadrupole_coupling_size_MHz": 9.39, "highest_NQR_line_MHz": 2.57}, "O3": {"Vzz_1e21_V_per_m2": 13.0, "asymmetry": 0.29, "isotope": "17O", "quadrupole_coupling_size_MHz": 8.02, "highest_NQR_line_MHz": 2.37}, "O4": {"Vzz_1e21_V_per_m2": 13.1, "asymmetry": 0.26, "isotope": "17O", "quadrupole_coupling_size_MHz": 8.09, "highest_NQR_line_MHz": 2.4}, "H1": {"Vzz_1e21_V_per_m2": 3.94, "asymmetry": 0.13, "isotope": "2H", "quadrupole_coupling_size_MHz": 0.272, "highest_NQR_line_MHz": 0.213}, "H2": {"Vzz_1e21_V_per_m2": 4.39, "asymmetry": 0.02, "isotope": "2H", "quadrupole_coupling_size_MHz": 0.303, "highest_NQR_line_MHz": 0.229}, "H3": {"Vzz_1e21_V_per_m2": 4.45, "asymmetry": 0.02, "isotope": "2H", "quadrupole_coupling_size_MHz": 0.308, "highest_NQR_line_MHz": 0.232}, "H4": {"Vzz_1e21_V_per_m2": 3.96, "asymmetry": 0.13, "isotope": "2H", "quadrupole_coupling_size_MHz": 0.274, "highest_NQR_line_MHz": 0.214}, "H5": {"Vzz_1e21_V_per_m2": 4.48, "asymmetry": 0.02, "isotope": "2H", "quadrupole_coupling_size_MHz": 0.31, "highest_NQR_line_MHz": 0.234}, "Br": {"Vzz_1e21_V_per_m2": 8.26, "asymmetry": 0.73, "Vzz_axis": "along a", "isotope": "79Br", "quadrupole_coupling_size_MHz": 61.7, "highest_NQR_line_MHz": 33.4}}}, "structure": {"cell": {"a": 5.677, "b": 5.712, "c": 8.576, "alpha": 73.57, "beta": 71.06, "gamma": 60.45}, "sites": [["Ca", "2i", 0.3068, 0.3159, 0.0729], ["Al", "1a", 0, 0, 0], ["O", "2i", 0.1041, 0.7221, 0.876], ["O", "2i", 0.194, 0.2256, 0.3776], ["O", "2i", 0.2618, 0.7201, 0.1255], ["O", "2i", 0.2989, 0.0877, 0.8757], ["H", "2i", 0.0001, 0.7166, 0.5656], ["H", "2i", 0.2222, 0.7178, 0.7659], ["H", "2i", 0.26, 0.7431, 0.2329], ["H", "2i", 0.2754, 0.2801, 0.4363], ["H", "2i", 0.3031, 0.1859, 0.7641], ["Br", "1h", 0.5, 0.5, 0.5]], "relaxed_in": "r²SCAN+rVV10", "starting_structure": "a calculated one from the Alexandria database"}, "ground_state": {"method": "r²SCAN+rVV10", "program": "dft", "energy_above_hull_meV_per_atom": 0, "magnetic_order": "none"}, "notes_on_the_results": {"notes": ["By Löwdin's projections, Br's p orbital along the axis of Vzz holds 1.82 electrons, and the two across it 1.89 each on average. These counts move charge from anions to cations, so they compare only between sites with like neighbours, and to about 0.03 electron. In our tests an imbalance of under 0.2 electron followed the gradient poorly."]}, "run_times": {"this_property": ["r²SCAN+rVV10 single point with electric field gradients (22 atoms, 210 k-points): 17 s on 16 vCPUs (Intel Xeon).", "r²SCAN+rVV10 single point (22 atoms, 210 k-points): 17 s on 16 vCPUs (Intel Xeon).", "Together these used 9.1 vCPU-minutes."]}}